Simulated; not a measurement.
{"formula": "HfTa2Mo", "space_group": "Immm", "property": "relaxed structure and formation energy", "method": {"name": "r²SCAN", "program": "dft", "known_error": "On alloys and other crystals with few anions or none in our tests, it missed measured formation enthalpies by 0.05 eV per atom and volumes by 1.5% on average. Its competing phases and elements may have used any of our builds. Put on one zero, their energies agreed within 0.13 meV per atom in nine of ten, but about one magnetic run in fifty ended in another state."}, "notes": ["A learned potential took the relaxation's first steps, and DFT finished it. No distortion of lower symmetry was looked for, except any that an order of spins or orbitals brings, so the crystal may be unstable against one.", "The values with spin–orbit coupling rest on a further run, with no atom moved. All the others leave it out.", "The hull is built from a list of measured and predicted phases of these elements, in the same method. Most of those were relaxed by a learned potential and then loosely by DFT, which in a few left the potential's cell as it was.", "In our tests the cohesive energies of 22 transition metals missed by 0.4 eV per atom on average, and a compound carries its elements' errors in proportion.", "The states at the Fermi level are averaged over about 0.1 eV.", "The formation energy is relative to hcp Hf, bcc Ta and bcc Mo.", "Our list of phases has no other structure of this formula, so none was compared."], "structure": {"cell": {"a": 3.282, "b": 4.731, "c": 9.406}, "sites": [["Hf", "2a", 0, 0, 0], ["Ta", "4j", 0.5, 0, 0.2691], ["Mo", "2c", 0.5, 0.5, 0]], "relaxed_in": "r²SCAN", "before_relaxation": {"source": "a calculated one from the Alexandria database", "space_group": "Immm", "cell": {"a": 3.296, "b": 4.724, "c": 9.442}, "sites": [["Hf", "2a", 0, 0, 0], ["Ta", "4j", 0.5, 0, 0.2672], ["Mo", "2c", 0.5, 0.5, 0]]}}, "values": {"formation_energy_eV_per_atom": -0.061, "energy_above_hull_meV_per_atom": 58, "cohesive_energy_eV_per_atom": 7.04, "band_gap_eV": 0.0, "states_at_fermi_level_per_eV_per_atom": 0.94, "unenhanced_sommerfeld_coefficient_mJ_per_K2_per_mol_of_atoms": 2.22, "density_g_per_cm3": 14.47, "volume_Å3_per_atom": 18.26, "magnetic_order": "none", "formation_energy_with_spin_orbit_eV_per_atom": -0.065, "band_gap_with_spin_orbit_eV": 0.0, "states_at_fermi_level_with_spin_orbit_per_eV_per_atom": 0.95, "dimensions_of_bonding": 3, "is_polar": false, "nearest_neighbours_Å": {"Ta–Mo": 2.72, "Hf–Mo": 2.88}, "neighbours": {"Hf": "4 Mo at 2.88 Å, 8 Ta (4 at 3.02 and 4 at 3.21 Å) and 2 Hf at 3.28 Å", "Ta": "4 Mo (2 at 2.72 and 2 at 3.46 Å), 6 Ta (4 at 2.90 and 2 at 3.28 Å) and 4 Hf (2 at 3.02 and 2 at 3.21 Å)", "Mo": "8 Ta (4 at 2.72 and 4 at 3.46 Å), 4 Hf at 2.88 Å and 2 Mo at 3.28 Å"}, "lowest_mixture_of_other_formulas": [{"formula": "Ta2Mo", "space_group": "I4/mmm", "share_of_atoms": 0.75, "formation_energy_eV_per_atom": -0.158, "structure_is_from": "Alexandria"}, {"formula": "Hf", "share_of_atoms": 0.25}], "energy_above_that_mixture_meV_per_atom": 58}, "notes_on_the_results": {"notes": ["No lower state came from starting with parallel or opposed spins."]}, "run_times": {"relaxation_and_ground_state": ["The learned potential PET-MAD, first guess at the structure, which DFT may not use (4 atoms): 16 s on 4 vCPUs (AMD EPYC).", "r²SCAN single point, 16 runs: from 7 s (4 atoms, 128 k-points, spin-polarised) to 26 s (8 atoms, 240 k-points, spin-polarised, light settings) on 4 vCPUs (AMD EPYC), summing to 3.5 min.", "r²SCAN relaxation (4 atoms, 480 k-points, 6 steps): 14 s on 4 vCPUs (AMD EPYC).", "r²SCAN relaxation (4 atoms, 2,880 k-points, 6 steps): 19 s on 16 vCPUs (AMD EPYC).", "r²SCAN single point with band energies (4 atoms, 648 k-points, bands at 438 k-points): 21 s on 4 vCPUs (AMD EPYC).", "r²SCAN single point with density of states (4 atoms, 2,000 k-points): 24 s on 4 vCPUs (AMD EPYC).", "r²SCAN+SOC single point with density of states (4 atoms, 2,000 k-points): 27 s on 16 vCPUs (AMD EPYC).", "Together these used 31 vCPU-minutes."]}}